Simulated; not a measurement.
{"formula": "BSb", "space_group": "F-43m", "property": "relaxed structure and ground state", "method": {"name": "r²SCAN+D4", "program": "dft", "in_general": "The crystal is relaxed with density functional theory in a plane-wave PAW code, using r²SCAN+D4, with spin. That is r²SCAN, a meta-GGA functional, with the D4 correction for dispersion forces. DFT starts from a learned potential's guess (PET-MAD or PET-OMat) where that lies near the starting structure, and from the starting structure too where the guess goes far. A few collinear magnetic orders are tried wherever a moment survives, and the relaxation keeps the starting symmetry unless such an order lowers it. All this is at 0 K, for perfectly ordered crystals, without zero-point energy, spin–orbit coupling or a Hubbard U. D4 adds an attraction between pairs of atoms, whose strength goes by their elements, their numbers of neighbours and their estimated charges, and a term for triples. For many elements the pairs' strength can change abruptly with the number of neighbours, which put steps of up to 40 meV per atom in the energies of their measured crystals as we scaled the cells. Such steps turned up with Be, Na, Mg, K, Ca, Cr, Mn, Fe, Co, Ni, Rb, Sr, Tc, Ru, Pd, In, Sn, Cs, Ba, Eu, Re, Os, Tl and Pb, though seldom with some of them. Smaller ones, of up to about 7 meV per atom, also turned up with some of the other elements, most often Mo and W."}, "structure": {"cell": {"a": 5.23}, "sites": [["B", "4a", 0, 0, 0], ["Sb", "4c", 0.25, 0.25, 0.25]], "relaxed_in": "r²SCAN+D4", "starting_structure": "a calculated one from the Materials Project", "before_relaxation": {"space_group": "F-43m", "cell": {"a": 5.282}, "sites": [["B", "4a", 0, 0, 0], ["Sb", "4c", 0.25, 0.25, 0.25]]}}, "values": {"volume_Å3_per_atom": 17.89, "density_g_per_cm3": 6.15, "formation_energy_eV_per_atom": 0.296, "band_gap_eV": 0.85, "least_direct_gap_eV": 2.94, "magnetic_order": "none"}, "notes_on_the_results": {"notes": ["Relaxed BSb: space group F-43m, 2 atoms in the primitive cell, 17.89 Å³ per atom, 6.15 g/cm³", "Neighbours: B has 4 Sb at 2.26 Å. Sb has 4 B at 2.26 Å [SbB₄ tetrahedron]. The shortest Sb–Sb distance is 3.70 Å.", "Formation energy: 0.296 eV per atom, from α-rhombohedral B (space group R-3m) and rhombohedral Sb (space group R-3m).", "Magnetism: no moments survive from a start with parallel spins.", "Band gap (r²SCAN+D4): 0.85 eV, indirect, from Γ to X. The least direct gap is 2.94 eV, at Γ."]}, "run_times": {"this_calculation": ["The learned potential PET-MAD, first guess at the structure, which DFT may not use (2 atoms): 13 s on 4 vCPUs (AMD EPYC).", "r²SCAN+D4 single point, 2 runs (2 atoms): 7 s (6×6×6 k-mesh, spin-polarised) and 14 s (1,024 k-points) on 4 vCPUs (Intel Xeon).", "r²SCAN+D4 relaxation (2 atoms, 8×8×8 k-mesh, 4 steps): 6 s on 4 vCPUs (Intel Xeon).", "r²SCAN+D4 single point with band energies, 2 runs (2 atoms, 9×9×9 k-mesh): 6 s (bands at 132 k-points) and 8 s (bands at 12 k-points) on 4 vCPUs (Intel Xeon).", "Together these used 3.6 vCPU-minutes."]}}